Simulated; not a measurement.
{"material": "amorphous Zr₀.₈Ca₀.₂O₁.₈ on 4H-SiC", "family": "amorphous insulators on GaN and silicon carbide", "design": {"channel": "4H-SiC", "host": "Zr", "guest": "Ca", "share": 0.2, "nitrogen": 0}, "what": "one cell of amorphous Zr₀.₈Ca₀.₂O₁.₈", "formula": "Ca7Zr28O63", "method": "Quenched from the melt with the learned potential PET-MAD, which also gave the vibrations, and relaxed with its cell in r²SCAN (our DFT code). The gap with vibrations is from one snapshot, so its difference from the gap at rest is noisy. A gap is at Γ. It passes over one filled level for every 20 anions, and up to as many empty ones that are spread over fewer than ten atoms. The optical permittivity is from r²SCAN in VASP.", "check_against_measurements": {"summary": "Barriers for holes were compared with 18 photoemission values from three groups, mostly of simple oxides on GaN. A change of insulator within one group's values was 0.63 eV off, against 1.03 eV for predicting no change, but among the metal oxides alone it was hardly better than predicting no change. Barriers for electrons failed the same check (1.6 eV off, no better than no change), and oxynitrides, the interface's own dipole and the other properties are unchecked.", "properties": {"barrier for holes": {"bar": "missed, with an error in a change of 0.63 eV, where 0.5 was allowed and predicting no change gives 1.03", "least_change_taken_as_resolved": "0.65 eV"}}, "failed": {"barrier for electrons": "an error in a change of 1.63 eV, against a bar of 0.50 and 1.60 for predicting no change"}}, "known_limit": "Against 12 measured cases on GaN and SiC, ten of this method's conduction edges were within about 0.8 eV, as often high as low. MgO's was about 3 eV too low, and that of an oxide of Al and Ti 1.5 eV too high. So a change in the barrier for electrons between insulators was no better than predicting none.", "caveats": ["By our own rule, a cell is partly crystallised if its cations' strongest Bragg peak is over half a perfect crystal's. Glassy ones have 0.15 to 0.4 of it, and some lie between.", "The hybrid's gaps of these glasses can miss those of real films by about 2 eV either way. Silica's is 9.9 eV against a measured 8.9 (Afanas'ev and Stesmans, 2000), and MgO's barriers on GaN are 2.3 eV for holes and 0.1 for electrons, against a measured 1.2 and 2.8 (Supardan and colleagues, 2019)."], "quench_ps": 14.7, "partly_crystallised": false, "density_g_cm3": 4.706, "optical_permittivity_zz": 4.032, "gap_ev": {"r2scan": 4.272, "hse06": 5.353, "dielectric_dependent_pbe0": 6.102, "dielectric_dependent_pbe0_with_vibrations": 6.023}, "cations": {"Ca": {"anions_around": 6.143, "median_bond_angstrom": 2.373}, "Zr": {"anions_around": 6.179, "median_bond_angstrom": 2.115}}, "largest_force_left_ev_angstrom": 0.033, "structure_from_learned_potential": {"lattice_angstrom": [[11.094, 0.0, 0.0], [0.0, 11.094, 0.0], [0.0, 0.0, 11.094]], "sites_fractional": [["O", 0.623, 0.5754, 0.1069], ["Zr", 0.3169, 0.2306, 0.1481], ["Ca", 0.713, 0.6115, 0.308], ["O", 0.1265, 0.9726, 0.9613], ["Zr", 0.8796, 0.7763, 0.0609], ["Zr", 0.2815, 0.0494, 0.3887], ["O", 0.2364, 0.7747, 0.844], ["O", 0.9618, 0.8863, 0.1908], ["Zr", 0.2974, 0.7051, 0.0039], ["O", 0.2051, 0.8103, 0.1265], ["O", 0.9083, 0.5435, 0.6279], ["O", 0.9164, 0.7688, 0.4815], ["O", 0.9617, 0.5026, 0.8554], ["O", 0.661, 0.4582, 0.4933], ["Zr", 0.9832, 0.248, 0.2831], ["Zr", 0.8383, 0.6282, 0.7913], ["O", 0.4893, 0.1753, 0.0966], ["O", 0.5956, 0.396, 0.2522], ["O", 0.7511, 0.7808, 0.1911], ["Ca", 0.6632, 0.1067, 0.5369], ["O", 0.1197, 0.8016, 0.6383], ["Zr", 0.4355, 0.9746, 0.7298], ["O", 0.5865, 0.2076, 0.3868], ["O", 0.7542, 0.7554, 0.6977], ["O", 0.9554, 0.772, 0.8714], ["O", 0.2871, 0.049, 0.1782], ["O", 0.6248, 0.7485, 0.4391], ["O", 0.6175, 0.0217, 0.2166], ["O", 0.9333, 0.6095, 0.1025], ["Zr", 0.0635, 0.4472, 0.7182], ["O", 0.1856, 0.3492, 0.2242], ["Zr", 0.1127, 0.9802, 0.1608], ["O", 0.966, 0.2241, 0.881], ["Zr", 0.4612, 0.5031, 0.1752], ["O", 0.3611, 0.9817, 0.5366], ["O", 0.1167, 0.6216, 0.3108], ["O", 0.2865, 0.0757, 0.7811], ["Zr", 0.3346, 0.233, 0.6735], ["Ca", 0.4678, 0.9629, 0.0983], ["O", 0.7475, 0.2588, 0.6359], ["O", 0.7403, 0.7452, 0.9393], ["Zr", 0.7512, 0.8378, 0.54], ["Zr", 0.0866, 0.8746, 0.8068], ["O", 0.8509, 0.2527, 0.4056], ["Zr", 0.2992, 0.4171, 0.9052], ["Zr", 0.2543, 0.6842, 0.6624], ["O", 0.8218, 0.1425, 0.2049], ["Zr", 0.076, 0.5053, 0.1679], ["O", 0.4178, 0.5659, 0.9439], ["O", 0.0573, 0.3752, 0.4072], ["Zr", 0.8566, 0.1453, 0.0154], ["Zr", 0.5841, 0.6493, 0.9521], ["O", 0.7165, 0.2682, 0.0397], ["O", 0.398, 0.8838, 0.3279], ["O", 0.0421, 0.0434, 0.7419], ["O", 0.7635, 0.1232, 0.8501], ["Zr", 0.463, 0.8249, 0.4926], ["Zr", 0.2606, 0.7513, 0.3036], ["O", 0.8179, 0.9673, 0.0264], ["Zr", 0.8826, 0.1606, 0.718], ["O", 0.0925, 0.1055, 0.3264], ["O", 0.9725, 0.3089, 0.6406], ["Zr", 0.5244, 0.3691, 0.4299], ["O", 0.4104, 0.7863, 0.6766], ["Ca", 0.8136, 0.4507, 0.0201], ["O", 0.4211, 0.3296, 0.813], ["Zr", 0.8311, 0.3821, 0.5249], ["Ca", 0.0092, 0.9547, 0.4928], ["O", 0.1413, 0.5473, 0.5722], ["Ca", 0.5744, 0.2067, 0.8805], ["Zr", 0.6348, 0.2084, 0.2048], ["Zr", 0.0008, 0.6117, 0.4641], ["O", 0.8727, 0.5233, 0.3856], ["O", 0.5888, 0.9241, 0.601], ["O", 0.1917, 0.544, 0.0366], ["O", 0.1838, 0.3077, 0.7715], ["Zr", 0.1305, 0.1445, 0.8889], ["O", 0.2292, 0.2566, 0.9891], ["O", 0.4636, 0.7857, 0.993], ["Zr", 0.7805, 0.9552, 0.2377], ["O", 0.4937, 0.1426, 0.6725], ["O", 0.7972, 0.9707, 0.4132], ["O", 0.0333, 0.1348, 0.0923], ["O", 0.3936, 0.3827, 0.0721], ["Ca", 0.7266, 0.9239, 0.8308], ["O", 0.3209, 0.7023, 0.477], ["O", 0.2245, 0.1889, 0.5198], ["O", 0.5341, 0.995, 0.8745], ["O", 0.3717, 0.6606, 0.1862], ["O", 0.3849, 0.4604, 0.3381], ["O", 0.7004, 0.5327, 0.8563], ["O", 0.2279, 0.5404, 0.7814], ["Zr", 0.2368, 0.3485, 0.4141], ["O", 0.3777, 0.3649, 0.5491], ["O", 0.1629, 0.9005, 0.3543], ["O", 0.8294, 0.9991, 0.6387], ["O", 0.9515, 0.3717, 0.1491], ["O", 0.3496, 0.2171, 0.332]]}, "structure_after_r2scan": {"lattice_angstrom": [[11.053, 0.087, 0.318], [0.087, 11.109, -0.228], [0.318, -0.228, 11.057]], "sites_fractional": [["O", 0.6202, 0.5687, 0.1064], ["Zr", 0.3146, 0.2361, 0.1481], ["Ca", 0.7318, 0.6124, 0.287], ["O", 0.1292, 0.9696, 0.9609], ["Zr", 0.8833, 0.7768, 0.0596], ["Zr", 0.2795, 0.0575, 0.3875], ["O", 0.2432, 0.7704, 0.8383], ["O", 0.9584, 0.8916, 0.1906], ["Zr", 0.3011, 0.7039, 0.9948], ["O", 0.2055, 0.8111, 0.1246], ["O", 0.9215, 0.5412, 0.6314], ["O", 0.9217, 0.7706, 0.4775], ["O", 0.9659, 0.5098, 0.8571], ["O", 0.6652, 0.4482, 0.5187], ["Zr", 0.9799, 0.2523, 0.2818], ["Zr", 0.8421, 0.6321, 0.7911], ["O", 0.4898, 0.1809, 0.096], ["O", 0.5983, 0.4023, 0.2639], ["O", 0.7438, 0.7868, 0.1857], ["Ca", 0.6693, 0.1124, 0.5362], ["O", 0.117, 0.7684, 0.6422], ["Zr", 0.4405, 0.9724, 0.7293], ["O", 0.5817, 0.2154, 0.3956], ["O", 0.7571, 0.7562, 0.6974], ["O", 0.9581, 0.7755, 0.8725], ["O", 0.2856, 0.0536, 0.1732], ["O", 0.6279, 0.7431, 0.433], ["O", 0.606, 0.0295, 0.221], ["O", 0.9246, 0.6117, 0.1147], ["Zr", 0.0714, 0.4426, 0.7176], ["O", 0.1781, 0.3574, 0.2329], ["Zr", 0.114, 0.9815, 0.1577], ["O", 0.9617, 0.2297, 0.8883], ["Zr", 0.4595, 0.5022, 0.1891], ["O", 0.3641, 0.9947, 0.5301], ["O", 0.1187, 0.6233, 0.3115], ["O", 0.2845, 0.072, 0.781], ["Zr", 0.3353, 0.223, 0.6701], ["Ca", 0.468, 0.9639, 0.0957], ["O", 0.7526, 0.2572, 0.6512], ["O", 0.7432, 0.7384, 0.9419], ["Zr", 0.7491, 0.8319, 0.5378], ["Zr", 0.0928, 0.8717, 0.8031], ["O", 0.8474, 0.2433, 0.414], ["Zr", 0.2993, 0.4162, 0.9042], ["Zr", 0.2647, 0.6717, 0.6543], ["O", 0.8128, 0.1473, 0.2079], ["Zr", 0.073, 0.509, 0.1692], ["O", 0.4205, 0.5635, 0.9249], ["O", 0.0406, 0.3741, 0.4186], ["Zr", 0.8532, 0.1438, 0.0182], ["Zr", 0.5863, 0.6391, 0.9531], ["O", 0.7167, 0.2718, 0.0442], ["O", 0.399, 0.8835, 0.3171], ["O", 0.0421, 0.0384, 0.7516], ["O", 0.7653, 0.1153, 0.8571], ["Zr", 0.4638, 0.8315, 0.4795], ["Zr", 0.2597, 0.7558, 0.3007], ["O", 0.8143, 0.9653, 0.0302], ["Zr", 0.8852, 0.1573, 0.7217], ["O", 0.0848, 0.1091, 0.3208], ["O", 0.9766, 0.3048, 0.648], ["Zr", 0.5265, 0.3798, 0.4439], ["O", 0.4085, 0.7911, 0.6619], ["Ca", 0.8262, 0.4421, 0.0073], ["O", 0.4213, 0.3217, 0.8096], ["Zr", 0.8386, 0.378, 0.5344], ["Ca", 0.987, 0.9666, 0.4622], ["O", 0.1595, 0.523, 0.5564], ["Ca", 0.5756, 0.2071, 0.8782], ["Zr", 0.6276, 0.215, 0.2089], ["Zr", 0.0039, 0.6087, 0.4697], ["O", 0.8724, 0.5291, 0.3937], ["O", 0.5883, 0.9254, 0.5936], ["O", 0.1885, 0.5461, 0.0329], ["O", 0.1839, 0.3036, 0.7775], ["Zr", 0.1279, 0.1453, 0.8953], ["O", 0.2301, 0.2571, 0.9918], ["O", 0.4661, 0.7823, 0.9888], ["Zr", 0.7682, 0.9606, 0.2339], ["O", 0.4982, 0.1379, 0.675], ["O", 0.7859, 0.9651, 0.4093], ["O", 0.0303, 0.1363, 0.0905], ["O", 0.3907, 0.3915, 0.0756], ["Ca", 0.7287, 0.9193, 0.8394], ["O", 0.3243, 0.7074, 0.4658], ["O", 0.217, 0.1944, 0.5207], ["O", 0.5325, 0.9935, 0.8743], ["O", 0.369, 0.6568, 0.178], ["O", 0.3799, 0.4661, 0.3527], ["O", 0.7085, 0.5276, 0.8495], ["O", 0.2322, 0.5328, 0.7739], ["Zr", 0.2279, 0.3607, 0.4269], ["O", 0.3738, 0.3622, 0.5575], ["O", 0.1631, 0.9089, 0.3545], ["O", 0.8345, 0.0009, 0.631], ["O", 0.9497, 0.3759, 0.1524], ["O", 0.3431, 0.2238, 0.3295]]}, "run_times": ["r²SCAN and HSE06 on the channel's crystal in our DFT code (8 atoms): 8 s on 16 vCPUs (Intel Xeon).", "melt, quench and vibrations of the glass with PET-MAD, 6 runs (98 atoms): 1,842 to 2,009 s each on 4 vCPUs (AMD EPYC).", "r²SCAN relaxation of the glass in our DFT code, 6 runs (98 atoms): 168 to 707 s each on 16 vCPUs (AMD EPYC, Intel Xeon).", "levels of the glass in our DFT code, once with HSE06 and twice with dielectric-dependent PBE0, 6 runs (98 atoms): 200 to 255 s each on 16 vCPUs (AMD EPYC).", "melt and quench of the insulator on the channel with PET-MAD, 10 runs (278 atoms): 494 to 1,716 s each on 16 vCPUs (AMD EPYC, Intel Xeon).", "r²SCAN relaxation of the stack in our DFT code, 10 runs (374 atoms): 199 to 509 s each on 16 vCPUs (Intel Xeon)."]}